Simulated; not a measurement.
{"formula": "K2PuI4Br2", "space_group": "C2/m", "property": "relaxed structure and formation energy", "method": {"name": "r²SCAN+rVV10", "program": "dft", "known_error": "On compounds of Pa to Cm in our tests, with or without rVV10, it missed over 50 measured formation enthalpies by 0.07 to 0.08 eV per atom and 147 volumes by 2.2% on average."}, "notes": ["A learned potential took the relaxation's first steps, and DFT finished it. No distortion of lower symmetry was looked for, except any that an order of spins or orbitals brings, so the crystal may be unstable against one.", "The values with spin–orbit coupling rest on a further run, with no atom moved and the spins started along c. All the others leave it out. With Pa to Cm we haven't tested the coupling's effect on the formation energy against measurement, and it can differ much between functionals and between programs.", "The hull is built from a list of measured and predicted phases of these elements, in the same method. Most of those were relaxed by a learned potential and then loosely by DFT, which in a few left the potential's cell as it was.", "In our tests the cohesive energies of Th to Cm missed by up to 1 eV per atom.", "The density takes Pu's mass number as 244.", "Our list of phases has no other structure of this formula, so none was compared.", "A partly filled 5f shell has several states in r²SCAN, and a calculation can end in one that is up to 0.1 eV per atom above the lowest, with another gap and another ranking of the magnetic orders.", "The moments on plutonium are the spins alone, without the orbital moment, which opposes the spin and is usually as large or larger. The real moments on plutonium, and their order, may be quite different, or they may vanish.", "Plutonium has no stable isotope, so this crystal is radioactive.", "Its gap is called direct or indirect in the zone of the magnetic cell, which is twice as large as the crystal's primitive cell and folds its bands. r²SCAN puts the filled 5f levels of plutonium too high and the empty ones too low, so the real gap may be much wider than r²SCAN's, as it was by 1.5 to 2 eV in our tests of three dioxides.", "r²SCAN+rVV10 can choose the wrong magnetic order, or give one to a crystal that really has none."], "values": {"formation_energy_eV_per_atom": -1.514, "energy_above_hull_meV_per_atom": 47, "cohesive_energy_eV_per_atom": 3.11, "band_gap_eV": 0.68, "gap_is_direct": false, "least_direct_gap_eV": 0.72, "density_g_per_cm3": 4.6, "volume_Å3_per_atom": 39.67, "magnetic_order": "antiferromagnetic", "kind_of_order_is_decided_in_this_method": true, "net_moment_μB_per_formula_unit": 0.0, "formation_energy_with_spin_orbit_eV_per_atom": -1.52, "band_gap_with_spin_orbit_eV": 0.8, "dimensions_of_bonding": 3, "is_polar": false, "nearest_neighbours_Å": {"Pu–Br": 2.75, "Pu–I": 2.99, "K–Br": 3.28}, "neighbours": {"K": "3 Br (1 at 3.28 and 2 at 4.09 Å) and 8 I (4 at 3.68 to 3.72 and 4 at 4.19 to 4.25 Å)", "Pu": "2 Br at 2.75 Å and 4 I at 2.99 Å [PuBr₂I₄ octahedron]", "I": "1 Pu at 2.99 Å and 4 K (2 at 3.68 to 3.72 and 2 at 4.19 to 4.25 Å)", "Br": "1 Pu at 2.75 Å and 3 K (1 at 3.28 and 2 at 4.09 Å)"}, "lowest_mixture_of_other_formulas": [{"formula": "K2PuI5", "space_group": "Pnma", "share_of_atoms": 0.533, "formation_energy_eV_per_atom": -1.586, "structure_is_by_analogy": true}, {"formula": "K2PuBr5", "space_group": "Pnma", "share_of_atoms": 0.356, "formation_energy_eV_per_atom": -2.012, "structure_is_by_analogy": true}, {"formula": "I2", "share_of_atoms": 0.111}], "energy_above_that_mixture_meV_per_atom": 47}, "structure": {"cell": {"a": 13.598, "b": 8.098, "c": 8.253, "beta": 128.22}, "sites": [["K", "4i", 0.2506, 0, 0.7677], ["Pu", "2a", 0, 0, 0], ["I", "8j", 0.0462, 0.2551, 0.3015], ["Br", "4i", 0.2472, 0, 0.1612]], "relaxed_in": "r²SCAN+rVV10", "before_relaxation": {"source": "a calculated one from the Alexandria database", "space_group": "C2/m", "cell": {"a": 13.855, "b": 8.393, "c": 8.275, "beta": 124.82}, "sites": [["K", "4i", 0.241, 0, 0.7377], ["Pu", "2a", 0, 0, 0], ["I", "8j", 0.0494, 0.2517, 0.2971], ["Br", "4i", 0.2339, 0, 0.1343]]}}, "notes_on_the_results": {"notes": ["The formation energy is relative to bcc K, distorted δ-Pu (not its usual form, antiferromagnetic in r²SCAN+rVV10, unlike the real metal), solid I₂ and solid Br₂.", "Spin–orbit coupling changes the gap by at most a third, and on average narrows the direct gaps by under a third of the least one, so the bands are taken not to be inverted by it."]}, "run_times": {"relaxation_and_ground_state": ["The learned potential PET-OMat, first guess at the structure, which DFT may not use (9 atoms): 7 s on 4 vCPUs (Intel Xeon).", "r²SCAN+rVV10 single point (9 atoms, 3×3×3 k-mesh, spin-polarised): 4.8 min on 4 vCPUs (Intel Xeon).", "r²SCAN+rVV10 single point, 14 runs (spin-polarised): from 14 s (9 atoms, 60 k-points, light settings) to 83 s (18 atoms, 32 k-points, light settings) on 16 vCPUs (Intel Xeon), summing to 11 min.", "r²SCAN+rVV10 relaxation, 5 runs (spin-polarised): from 79 s (9 atoms, 60 k-points, 2 steps) to 6.0 min (9 atoms, 48 k-points, 12 steps) on 16 vCPUs (Intel Xeon), summing to 16 min.", "r²SCAN+rVV10 single point with band energies, 4 runs (18 atoms, spin-polarised): from 1.7 min (24 k-points, bands at 14 k-points) to 3.5 min (64 k-points, bands at 77 k-points) on 16 vCPUs, summing to 11 min.", "r²SCAN+rVV10+SOC single point with band energies, 2 runs (18 atoms, 24 k-points): 17 min (bands at 14 k-points) and 2.2 h (with a search for the band edges over many further k-points) on 16 vCPUs (Intel Xeon).", "Together these used 51 vCPU-hours."]}}